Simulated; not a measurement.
{"formula": "CdIn2Se4", "space_group": "I-42m", "property": "spin–orbit splittings at the band edges", "method": {"name": "r²SCAN with spin–orbit coupling", "program": "dft", "known_error": "In our tests on 11 semiconductors with no atom heavier than tellurium, r²SCAN's split-off energies were typically 5% under the measured ones (in Carrier and Wei, arXiv:cond-mat/0403409), while its gaps are usually too narrow, and its spin splittings have had only one test against measurement (Sakano et al., arXiv:1205.3005)."}, "notes": ["The bands, and so the gap, were made self-consistent with spin–orbit coupling, with no atom moved.", "The remaining notes are on the crystal's structure and ground state.", "The gap in r²SCAN+rVV10 is typically 20 to 30% too narrow, by our tests."], "structure": {"cell": {"a": 5.793, "c": 23.742}, "sites": [["Cd", "4e", 0, 0, 0.1259], ["In", "4c", 0, 0.5, 0], ["In", "4d", 0, 0.5, 0.25], ["Se", "8i", 0.222, 0.222, 0.317], ["Se", "8i", 0.2256, 0.2256, 0.5672]], "relaxed_in": "r²SCAN+rVV10", "starting_structure": "a calculated one from the Materials Cloud three-dimensional crystals database, as copied in the data set Massive Atomic Diversity"}, "values": {"r²SCAN_gap_without_the_coupling_eV": 1.31, "r²SCAN_gap_with_the_coupling_eV": 1.2, "valence_top_at": "Γ", "conduction_bottom_at": "Γ", "valence_split_off_energy_eV": 0.36, "valence_spin_splitting_meV": 0, "valence_spin_splitting_coefficient_α_eV_Å": "under 0.05", "conduction_spin_splitting_meV": 0, "conduction_spin_splitting_coefficient_α_eV_Å": "under 0.05"}, "measured": ["Measured on CdIn2Se4 (α, P-42m): band gap 1.55 eV (indirect, photoconductivity).", "Measured on CdIn2Se4 (phase not stated): band gap 1.55 eV (298 K)."], "ground_state": {"method": "r²SCAN+rVV10", "program": "dft", "energy_above_hull_meV_per_atom": 0, "magnetic_order": "none"}, "notes_on_the_results": {"notes": ["Without the coupling, the valence edge at Γ has three levels within 169 meV. With it, the second pair of levels there lies 88 meV lower than the first, and the third 429 meV lower. That fits one threefold level which the crystal field has split, with a split-off energy of 355 meV, though the levels' orbitals weren't examined.", "Without the coupling, the conduction edge isn't a threefold level that lies clear of the other bands, so it gets no split-off energy.", "Spins at the valence edge: the band's two branches lie within 1 meV of each other. Near Γ they have no splitting that is linear in k, or one with a coefficient under 0.05 eV Å. The fit gives about 0.047, which is too small to be resolved here.", "Spins at the conduction edge: the band's two branches lie within 1 meV of each other. Near Γ they have no splitting that is linear in k, or one with a coefficient under 0.05 eV Å. The fit gives about 0.046, which is too small to be resolved here."]}, "run_times": {"this_property": ["r²SCAN single point, 2 runs (14 atoms): 17 s (25 k-points) and 36 s (100 k-points) on 4 vCPUs (Intel Xeon).", "r²SCAN single point with band energies, 2 runs (14 atoms, 25 k-points): 22 s (bands at 3 k-points) and 63 s (bands at 39 k-points) on 4 vCPUs (Intel Xeon).", "r²SCAN+SOC single point with band energies (14 atoms, 25 k-points, with a search for the band edges over many further k-points): 2.0 min on 16 vCPUs (Intel Xeon).", "Together these used 41 vCPU-minutes."]}}